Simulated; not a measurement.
{"formula": "InAl7N8", "space_group": "Cm", "property": "a dopant's or impurity's charge states, levels and formation energy", "of": {"defect": "Ga on In's site"}, "series": ["Guests on In's site in InAl7N8 (Cm)", "Ga on In's site in different crystals"], "results": {"r²SCAN": {"method": {"name": "r²SCAN supercell at one k-point, searched from several starting structures in PBEsol, corrected for its size, and set against HSE06's band edges, with the energies of the states that are stable or nearly so from a larger supercell of 128 atoms", "program": "VASP 6.6.1 for the supercells and the alignment of the band edges, and our DFT code for the host's permittivities, gap in HSE06 and competing phases, with our own scripts for the search, the relaxations and the size correction", "known_error": "As it's run here, against 16 measured levels of s and p elements on a site (12 in Si or Ge), this method was 0.09 eV off on average, or 7% of the gap (34% at worst), where guessing mid-gap is 31% off. That passed our mark. It gave no value for 2 more. The tests of the method as it's run here weren't blind: the calculation, and our rules for which values count, were refined after results on those cases had been seen, though nothing was fitted to them. Formation energies were checked only for 8 interstitial 3d metals in Si, and were 0.43 eV (16%) from measured ones on average, and mostly too low.", "formation_energies": "They are VASP's, all raised by 0.01 eV, which is our DFT code's difference from it on single points at a charge of 0, each with its own elements. That is because VASP's PAW files here are lighter."}, "values": {"host_band_gap_in_HSE06_eV": 4.53, "stable_charges": [0], "transition_levels": [], "formation_energy_with_fermi_level_at_valence_band_top_eV": {"0": -0.72}, "formation_energy_with_fermi_level_in_mid_gap_eV": -0.72, "growth_for_these_energies": {"chemical_potentials_from_elements_at_0_K_eV": {"Ga": -1.1, "In": 0.0}, "in_equilibrium_with": ["the phases into which the crystal would decompose, in its place", "elemental In", "solid InN from the Materials Project", "solid GaN from the Materials Project"]}}, "bader_charges": {"method": "Bader's partition of r²SCAN's density in our DFT code, on VASP's structures and spins, in units of e. They are usually much smaller than formal charges.", "by_the_cell's_charge": {"0": {"guest": 1.66, "atom_that_it_replaces": 1.54, "nearest_neighbours": [{"element": "N", "count": 4, "mean_charge": -2.29, "in_the_perfect_crystal": -2.27}]}}}, "second_code": {"method": "Our DFT code repeated the stable states in r²SCAN as single points on VASP's structures and spins, with its own PAW files and its own energies of the elements. It then searched each for a lower electronic state, with the spin free and the atoms held. The structures, the band edges, any change in a larger supercell and any hydrogen-like estimate are taken from the first calculation, so those aren't checked.", "formation_energy_from_the_elements_in_mid_gap": {"VASP_eV": -1.83, "dft_eV": -1.82, "difference_as_percent": 0.5}, "search_by_charge": {"0": "It found no state more than 0.05 eV lower."}}}, "HSE06": {"method": {"name": "HSE06 supercell at one k-point, with the atoms relaxed from where r²SCAN left them after a search in PBEsol, and corrected for its size, with r²SCAN's changes of energy in a larger supercell of 128 atoms", "program": "Our DFT code, after the semilocal runs in VASP 6.6.1, with our own scripts for the search, the relaxations and the size correction", "known_error": "As it's run here, against 18 measured levels of s and p elements on a site (13 in Si or Ge), this method was 0.08 eV off on average, or 9% of the gap (36% at worst), and mostly too high, where guessing mid-gap is 32% off. That passed our mark. The tests of the method as it's run here weren't blind: the calculation, and our rules for which values count, were refined after results on those cases had been seen, though nothing was fitted to them."}, "values": {"host_band_gap_eV": 4.54, "stable_charges": [0], "transition_levels": []}}, "DD-RSH-CAM": {"method": {"name": "DD-RSH-CAM supercell at one k-point, with the atoms relaxed from where r²SCAN left them after a search in PBEsol, and corrected for its size, with r²SCAN's changes of energy in a larger supercell of 128 atoms", "program": "Our DFT code, after the semilocal runs in VASP 6.6.1, with our own scripts for the search, the relaxations and the size correction", "known_error": "As it's run here, against 16 measured levels of s and p elements on a site (13 in Si or Ge), this method was 0.10 eV off on average, or 10% of the gap (42% at worst), and mostly too high, where guessing mid-gap is 31% off. That passed our mark. It gave no value for 2 more. The tests of the method as it's run here weren't blind: the calculation, and our rules for which values count, were refined after results on those cases had been seen, though nothing was fitted to them."}, "values": {"host_band_gap_eV": 5.22, "stable_charges": [0], "transition_levels": []}}}, "agreement": "The functionals r²SCAN, HSE06 and DD-RSH-CAM agree that this defect stays neutral, with no donor or acceptor level. These results aren't independent: the hybrids start from r²SCAN's structures and spins, or from each other's, and try no other charge, and r²SCAN takes HSE06's band edges.", "formation_energy_from_the_elements_in_mid_gap": {"about": "The guest comes from its element at 0 K, and any atom that it replaces returns to its own, so no compound limits their chemical potentials. The Fermi level is in the middle of HSE06's gap, and each method has its own lowest charge there. The elements have r²SCAN's structures and magnetic orders in each method, but for weak moments and moves worth under 0.05 eV, and any change that r²SCAN found in a larger supercell is added in each. Unless it's noted otherwise, the r²SCAN and rev-vdW-DF2 values are VASP's, shifted by our DFT code's difference from it on single points in r²SCAN. The HSE06 value comes from the same code and supercells as its levels, with no dispersion forces. The rev-vdW-DF2 value comes from single points in VASP on r²SCAN's structures and spins, at each charge within 0.5 eV of the lowest in r²SCAN. HSE06's and rev-vdW-DF2's formation energies haven't been checked against measurements.", "r²SCAN": {"program": "VASP, shifted towards our DFT code", "charge": 0, "energy_eV": -1.82}, "HSE06": {"program": "our DFT code", "charge": 0, "energy_eV": -1.92, "by_charge_with_fermi_level_at_valence_band_top_eV": {"0": -1.92}}, "rev-vdW-DF2": {"program": "VASP, shifted towards our DFT code", "charge": 0, "energy_eV": -1.95}, "agreement": {"on_the_sign": "they agree", "spread_eV": 0.13, "spread_as_percent_of_the_mean_size": 7}}, "explaining_quantities": {"about": "These are for the first supercell, and the charges that came out stable, except those whose energy is only an estimate. Each functional relaxes from the last one's structure, and stops once it's predicted to gain under 8 meV more (16 in r²SCAN, after its first step), so distances may be a few hundredths of an Å off its own minimum, or still the last one's. One k-point can split bonds that should be equal, by as much as 6% for a soft centre in a narrow gap, and so a splitting of that size doesn't show a real distortion. A guest's move off its site may be false too. Orbitals are Kohn–Sham ones at the supercell's one k-point, which misses the band edges, and count from that functional's own valence-band top with no correction for the cell's charge, so they aren't transition levels. The nearest atoms needn't all be bonded.", "host_band_edges_on_r²SCAN's_structure_with_the_mean_potentials_aligned": {"r²SCAN": {"valence_band_top_eV": 0.0, "conduction_band_bottom_eV": 3.81}, "HSE06": {"valence_band_top_eV": -0.63, "conduction_band_bottom_eV": 3.9}}, "host_static_permittivity_in_r²SCAN_principal_values": [8.3, 8.3, 9.5], "r²SCAN": {"moments_and_shares": "within VASP's atomic spheres", "nearest_atoms_of_the_replaced_atom_Å": {"N": [2.08, 2.08, 2.09, 2.11]}, "by_charge": {"0": {"no_atom_moved_in_this_functional": true, "nearest_atoms_Å": {"N": [1.92, 1.92, 1.93, 1.95]}, "guest_off_its_site_Å": 0.02, "largest_move_of_a_host_atom_Å": 0.17, "the_cell's_moment_μB": 0, "highest_filled_orbital": {"eV": -0.08, "percent_on_the_guest": 1}, "lowest_empty_orbital": {"eV": 4.76, "percent_on_the_guest": 1}}}}, "HSE06": {"moments_and_shares": "Hirshfeld's and Voronoi's, in our DFT code", "nearest_atoms_of_the_replaced_atom_Å": {"N": [2.08, 2.08, 2.08, 2.11]}, "by_charge": {"0": {"nearest_atoms_Å": {"N": [1.93, 1.93, 1.94, 1.96]}, "guest_off_its_site_Å": 0.01, "largest_move_of_a_host_atom_Å": 0.15, "the_cell's_moment_μB": 0, "highest_filled_orbital": {"eV": -0.09, "percent_on_the_guest": 0}, "lowest_empty_orbital": {"eV": 5.54, "percent_on_the_guest": 1}}}}, "DD-RSH-CAM": {"moments_and_shares": "Hirshfeld's and Voronoi's, in our DFT code", "nearest_atoms_of_the_replaced_atom_Å": {"N": [2.08, 2.08, 2.08, 2.11]}, "by_charge": {"0": {"nearest_atoms_Å": {"N": [1.93, 1.93, 1.94, 1.96]}, "guest_off_its_site_Å": 0.01, "largest_move_of_a_host_atom_Å": 0.15, "the_cell's_moment_μB": 0, "highest_filled_orbital": {"eV": -0.1, "percent_on_the_guest": 0}, "lowest_empty_orbital": {"eV": 6.31, "percent_on_the_guest": 1}}}}}, "structure": {"host": {"relaxed_in": "r²SCAN", "relaxed_by": "our DFT code", "cell": {"a": 10.17, "b": 6.315, "c": 7.464, "beta": 132.77}, "sites": [["In", "2a", 0, 0, 0], ["Al", "2a", 0.0872, 0, 0.6678], ["Al", "2a", 0.5008, 0, 0.0076], ["Al", "2a", 0.5767, 0, 0.6676], ["Al", "4b", 0.2497, 0.2528, 0.5039], ["Al", "4b", 0.3373, 0.2498, 0.1753], ["N", "2a", 0.2086, 0, 0.0022], ["N", "2a", 0.277, 0, 0.6695], ["N", "2a", 0.6919, 0, 0.0059], ["N", "2a", 0.7506, 0, 0.6437], ["N", "4b", 0.0273, 0.2674, 0.1858], ["N", "4b", 0.439, 0.2528, 0.5054]], "starting_structure": "an ordered model of a disordered alloy, made by putting other elements into a structure from the Materials Project or the Crystallography Open Database and relaxing it with the learned potential PET-OMat"}, "defect_in_r²SCAN": {"supercell_vectors_Å": [[-5.07, 6.315, 5.478], [5.07, 6.315, -5.478], [-5.1, 6.315, -5.481]], "the_16_nearest_atoms_from_the_guest_by_charge_Å": {"0": [["N", -0.61, 1.57, 0.93], ["N", -0.61, -1.57, 0.93], ["N", -0.66, 0.0, -1.81], ["N", 1.95, 0.0, 0.0], ["Al", 2.5, 1.57, 0.94], ["Al", 2.5, -1.57, 0.94], ["Al", -2.51, -1.56, 0.93], ["Al", -2.51, 1.56, 0.93], ["Al", -0.02, -1.55, -2.69], ["Al", -0.02, 1.55, -2.69], ["Al", 2.53, 0.0, -1.81], ["Al", -0.02, -3.13, 0.02], ["Al", -0.02, 3.13, 0.02], ["Al", -0.01, 1.57, 2.72], ["Al", -0.01, -1.57, 2.72], ["Al", -2.58, 0.0, -1.81]]}}}, "notes": {"on all the methods": ["Charges from +2 to −2 were calculated, in a supercell of 64 atoms whose images lie 9.8 Å apart. There, at one mean-value k-point, away from Γ, VASP relaxed 30 defect structures with PBEsol, and then, with r²SCAN, the best at each charge that the defect held. A relaxation stops, often at its first step in the second functional, once it is predicted to gain under 4 meV more in the first or 8 meV in the second (16 after its first step), and that gain is counted. One that runs out of steps may have up to 50 meV left. The size correction (after Kumagai and Oba) uses a static permittivity of 8.3 to 9.5 by axis. Of the structures in PBEsol, 4 began from random distortions, at a charge of 0. Where PBEsol left other forms near the best there, the lowest few were relaxed in r²SCAN too. Last, one in PBEsol began from the best structure of a nearby charge. That stage found no clearly lower state that is counted.", "An electron that might trap itself beside it wasn't sought.", "Only the nearest neighbours are listed, so longer bonds may be left out.", "Every value leaves out spin–orbit coupling, which in r²SCAN hardly changes the host's gap.", "The host was relaxed with its symmetry kept. On a coarser k-mesh that both codes took, VASP's gap with the supercell's PAW files differs from our DFT code's in HSE06 by −0.011 eV (−0.2%), and in DD-RSH-CAM by −0.041 eV (−0.8%). The conduction-band bottom is set by our DFT code's gap, so depths below it from VASP's cells would change by as much against VASP's own.", "DD-RSH-CAM's share of exact exchange comes from the electronic permittivity in r²SCAN, and wasn't made self-consistent. Fitted to the screening in the random-phase approximation on r²SCAN's bands, its inverse range is 1.43 Å⁻¹.", "The search can still miss a lower structure. In 91 settled defects of a random sample, twelve further random starting structures at each charge that they held lowered the least energy at some Fermi level by over 0.1 eV in 11, in r²SCAN's first supercell. The median of those falls was 0.4 eV (17% of the gap), and the largest 1.9 eV. Counting unstable charges too, 27 of 424 states fell by over 0.1 eV. This record's values include no such further random structures.", "To scale any error here, 0.1 eV is 2.2% of this crystal's gap in HSE06. The tests and other runs of ours that the methods' notes cite mostly used earlier builds of the programs."], "on r²SCAN": ["Its formation energy is below zero at every Fermi level, so either the crystal takes up this defect in bulk, or a competing phase that would limit it isn't listed.", "Aligned by the mean electrostatic potential, HSE06's valence-band top lies 0.63 eV below r²SCAN's, and its conduction-band bottom 0.09 eV above r²SCAN's, whose gap is 3.81 eV with the supercell's settings. Unless it is said below, a deep level stays put while those edges move, so its depth changes by that edge's shift.", "With r²SCAN, VASP also relaxed the states that are stable or nearly so in a larger supercell, of 128 atoms whose images lie 12.0 Å apart, and corrected them likewise. That changed their energies by 0.00 eV at 0. The results include those changes, while the structures are the first cell's. Any other charge takes the change of the nearest one that was repeated. Counting from the valence-band top, the first cell alone gave no level in the gap.", "The defect is neutral at every Fermi level, with no level in the gap.", "At a charge of 0, it has 4 N at 1.92 to 1.95 Å, where In had 4 N at 2.08 to 2.11 Å.", "By these energies the crystal can't form from N₂ at 1000 K and 1 bar (−1.03 eV for N), so, of the growths that its competing phases allow, the one that needs the least of that gas is taken, whether or not it is the best. These energies put the crystal 45 meV per atom above its competing phases of other formulas, so it is taken as level with them, which narrows the chemical potentials' range or fixes them.", "With the Fermi level at the valence-band top, the formation energy is 1.06 eV at a charge of +2 and 11.19 eV at −2. By these runs those charges are never stable, and in a larger cell the defect may not keep them.", "HSE06 often makes so wide a gap too narrow, by a few tenths of an eV or, in the widest, by over 2 eV, so levels may lie further from one edge or both than is given, and one just inside the true gap may be missed. The edges' error also passes into the formation energies of charged states, and of those with a shallow or localised carrier.", "The chemical potentials rest on energies at 0 K in r²SCAN, by our DFT code, of the elements, the host and any competing phases, each relaxed within its symmetry and searched for lower magnetic states in small cells. Those phases were picked from lists of known and predicted crystals by earlier calculations and learned potentials' estimates, so one may have been missed. Unmeasured cells that seem to be only the host with a little of the guest weren't counted."], "on HSE06": ["Our DFT code then relaxed the perfect cell and three of the defect's structures in HSE06, on the same lattice. The perfect cell's atoms moved by up to 0.01 Å, which gained 0.01 eV, and the defect's structures were given the same moves beforehand. The valence-band top and the gap of 4.54 eV are HSE06's by our DFT code for the crystal's own cell, whose atoms were relaxed likewise, but on a k-mesh and with its symmetry kept. That widened the gap by 0.01 eV.", "At each structure's end our DFT code searched for a lower electronic state, with the net spin free. The atoms were held in that search, so it can miss a state that is lower only once they have moved. For the states that count it found none more than 0.03 eV lower.", "With r²SCAN, VASP also relaxed the states that are stable or nearly so in a larger supercell, of 128 atoms whose images lie 12.0 Å apart, and corrected them likewise. That changed their energies by 0.00 eV at 0. HSE06 wasn't run in that cell, and its energies at those charges are given the same changes. Any other charge takes the change of the nearest one that was repeated.", "The defect is neutral at every Fermi level, with no level found in the gap. No positive state was found to be stable in the gap. No negative state was found to be stable in the gap.", "Counting from the valence-band top, the study from r²SCAN's energies, in HSE06's gap of 4.53 eV on r²SCAN's structure, has no level in the gap.", "At a charge of 0, it has 4 N at 1.93 to 1.96 Å, where In had 4 N at 2.07 to 2.10 Å.", "The defect's own relaxation in HSE06 gained 0.01 eV at +2, 0.01 eV at 0 and 0.01 eV at −2.", "HSE06 often makes so wide a gap too narrow, by a few tenths of an eV or, in the widest, by over 2 eV, so levels may lie further from one edge or both than is given, and one just inside the true gap may be missed."], "on DD-RSH-CAM": ["Our DFT code then relaxed the perfect cell and three of the defect's structures in DD-RSH-CAM, on the same lattice. The perfect cell's atoms moved by up to 0.01 Å, which gained 0.01 eV, and the defect's structures were given the same moves beforehand. The valence-band top and the gap of 5.22 eV are DD-RSH-CAM's by our DFT code for the crystal's own cell, whose atoms were relaxed likewise, but on a k-mesh and with its symmetry kept. That widened the gap by 0.01 eV. DD-RSH-CAM's share of exact exchange falls from 100% at short range to 22% at long range, which is the inverse of the crystal's electronic permittivity, and is half way between at 0.3 Å.", "At each structure's end our DFT code searched for a lower electronic state, with the net spin free. The atoms were held in that search, so it can miss a state that is lower only once they have moved. For the states that count it found none more than 0.03 eV lower.", "With r²SCAN, VASP also relaxed the states that are stable or nearly so in a larger supercell, of 128 atoms whose images lie 12.0 Å apart, and corrected them likewise. That changed their energies by 0.00 eV at 0. DD-RSH-CAM wasn't run in that cell, and its energies at those charges are given the same changes. Any other charge takes the change of the nearest one that was repeated.", "The defect is neutral at every Fermi level, with no level found in the gap. No positive state was found to be stable in the gap (though the crossing (+2/0) lies only 0.36 eV inside the valence band). No negative state was found to be stable in the gap.", "Counting from the valence-band top, the study from r²SCAN's energies, in HSE06's gap of 4.5 eV, has no level in the gap.", "At a charge of 0, it has 4 N at 1.93 to 1.96 Å, where In had 4 N at 2.07 to 2.11 Å.", "At a charge of +2 it can rearrange, but the best such structure that was found misses being stable by 0.72 eV where it comes nearest: it has 4 N at 1.86 to 1.92 Å, where In had 4 N at 2.07 to 2.11 Å, and 2 N atoms have moved 0.9 Å off their sites, and two N have formed a bond of 1.68 Å.", "The defect's own relaxation in DD-RSH-CAM gained 0.01 eV at +2, 0.01 eV at 0 and 0.01 eV at −2."]}, "run_times": ["HSE06 single point, with a search for lower states, in our DFT code (64 atoms): 89 s on 8 vCPUs (AMD EPYC).", "HSE06 relaxation, with a search for lower states, in our DFT code, 4 runs (64 atoms): 68 to 491 s each on 8 vCPUs (AMD EPYC, Intel Xeon).", "HSE06 band edges of the host in our DFT code (16 atoms): 20 s on 16 vCPUs (AMD EPYC).", "HSE06 relaxation of the host's own cell in our DFT code (16 atoms): 82 s on 8 vCPUs (Intel Xeon).", "HSE06 band edges of the host in our DFT code (16 atoms): 69 s on 8 vCPUs (Intel Xeon).", "DD-RSH-CAM single point, with a search for lower states, in our DFT code (64 atoms): 201 s on 8 vCPUs (AMD EPYC).", "DD-RSH-CAM relaxation, with a search for lower states, in our DFT code, 4 runs (64 atoms): 85 to 744 s each on 8 vCPUs (AMD EPYC, Intel Xeon).", "DD-RSH-CAM band edges of the host in our DFT code (16 atoms): 29 s on 16 vCPUs (AMD EPYC).", "DD-RSH-CAM relaxation of the host's own cell in our DFT code (16 atoms): 123 s on 8 vCPUs (Intel Xeon).", "DD-RSH-CAM band edges of the host in our DFT code (16 atoms): 55 s on 8 vCPUs (Intel Xeon).", "HSE06 single point of a reference in our DFT code, 2 runs (1 to 4 atoms): 24 to 38 s each on 8 vCPUs (AMD EPYC).", "r²SCAN single point, with a search for lower states, in our DFT code, 2 runs (64 atoms): 17 to 24 s each on 8 vCPUs (AMD EPYC).", "r²SCAN single point of a reference in our DFT code, 2 runs (1 to 4 atoms): 4 to 5 s each on 8 vCPUs (AMD EPYC)."]}